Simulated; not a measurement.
{"formula": "Cs2LiCoO4", "space_group": "Fddd", "property": "refractive index and optical absorption", "method": {"name": "r²SCAN+U by independent particles, moved to HSE06's gap, without excitons, local fields, phonons or spin–orbit coupling", "program": "dft", "known_error": "We have no test on magnets, and in our tests on 54 other crystals with direct gaps over 1.2 eV, it missed the refractive index measured below the gap by 3% on average."}, "notes": ["The onsets share the error of HSE06's gap. In our tests on 44 magnetic insulators of 3d metals, HSE06 missed the measured gap, mostly an edge of absorption, by 0.7 eV on average, and was usually too wide.", "The remaining notes are on the crystal's structure and ground state.", "In our tests on oxides, the gap in r²SCAN with a U missed measured ones by 0.5 eV on average, and was about as often too wide as too narrow.", "r²SCAN+U can choose the wrong magnetic order, or give one to a crystal that really has none."], "caution": "Some of these results are doubtful; see the notes after them.", "structure": {"origin_choice": 2, "cell": {"a": 4.943, "b": 12.349, "c": 20.612}, "sites": [["Cs", "16g", 0.125, 0.125, 0.2989], ["Li", "8a", 0.125, 0.125, 0.125], ["Co", "8b", 0.125, 0.125, 0.625], ["O", "32h", 0.0999, 0.2888, 0.8364]], "relaxed_in": "r²SCAN+U (U = 2.3 eV on Co)", "starting_structure": "a calculated one from the Alexandria database"}, "values": {"refractive_index_at_long_wavelengths": 1.9, "electronic_permittivity": 3.64, "refractive_index_at_589_nm": 2.07, "refractive_index_at_589_nm_by_polarisation": {"along a": 2.23, "along b": 2.1, "along c": 1.87}, "birefringence_at_long_wavelengths": 0.23, "birefringence_at_589_nm": 0.363, "abbe_number": null, "onset_of_direct_absorption_at_1_per_μm_eV": 2.42, "onset_above_band_gap_eV": 0.01, "onset_of_direct_absorption_at_10_per_μm_eV": 3.21, "direct_absorption_at_589_nm_per_μm": 0, "efficiency_of_an_ideal_solar_cell_0.5_μm_thick_by_direct_absorption_percent": 13.1}, "ground_state": {"method": "r²SCAN+U", "program": "dft", "energy_above_hull_meV_per_atom": 85, "magnetic_order": "antiferromagnetic"}, "notes_on_the_results": {"notes": ["Every transition is moved up by 1.22 eV, which makes the least direct gap 2.42 eV, as in HSE06. That is also its band gap.", "The transition across r²SCAN+U's least direct gap is weak: its Kane energy 2|p|²/m is 0.04 eV, as a mean over polarisations (0.10 along a, 0.01 along b and 0.00 along c). Several states lie at each end, and the Kane energy is summed over those at one end. The first transition at that point whose mean Kane energy is 1 eV or more lies 2.74 eV higher.", "The polarisations' onsets lie close together: their spread, from where one reaches 1 per μm to where all do, is 0.07 eV.", "Up to 9 eV, the mean ε₂, smoothed by 0.1 eV, has 9 peaks, of which the lowest in energy and the most prominent are 1.0 at 2.6 eV, 4.0 at 3.5 eV, 3.6 at 5.2 eV and 2.9 at 7.2 eV.", "The mean index rises by 0.1322 from 656 to 486 nm, for an Abbe number of 8.1, which doesn't count, since the crystal absorbs at or near those wavelengths.", "The mean indices, the absorption, its onsets and the efficiency are from n and k averaged over the three principal polarisations, whose permittivities are the eigenvalues of the complex tensor. The electronic permittivity is the mean of those eigenvalues in the static limit, and so needn't be the mean index squared.", "Sunlight (AM1.5G) offers 7.3 mA/cm² above the band gap of 2.42 eV, of which a film 500 nm thick on a mirror, with no reflection at its front, absorbs 6.7. With only the radiative loss of a perfect absorber with that gap, a film's efficiency would be 13.1%. That is as uncertain as the absorption near the edge.", "The shift exceeds the gap that it corrects, so the strength of the absorption near the edge is uncertain. Where that absorption is strong, the index is uncertain too, even at long wavelengths. In a magnet one shift for all transitions is crude, and those within an ion's own shell, which colour many such crystals, are missing.", "The order of its spins splits polarisations that the given structure makes alike, so the spread of the onsets is unsure, and the birefringence may owe something to that order."]}, "run_times": {"this_property": ["HSE06 single point with band energies (32 atoms, 18 k-points, bands at 6 k-points, spin-polarised): 85 s on 32 vCPUs (Intel Xeon).", "r²SCAN+U single point with independent-particle optics (32 atoms, 72 k-points, 36-point k-mesh for the optics, 265 bands, k·p interpolation between the k-points, spin-polarised): 3.2 min on 16 vCPUs (Intel Xeon).", "r²SCAN+U single point with independent-particle optics (32 atoms, 72 k-points, 1 k-point for the optics, 65 empty bands, spin-polarised): 91 s on 16 vCPUs (Intel Xeon).", "Together these used 2.0 vCPU-hours."]}}